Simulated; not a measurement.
{"formula": "Rb4Pu3HfSe8", "space_group": "R-3m", "property": "relaxed structure and formation energy", "method": {"name": "r²SCAN+rVV10", "program": "dft", "known_error": "On compounds of Pa to Cm in our tests, with or without rVV10, it missed over 50 measured formation enthalpies by 0.07 to 0.08 eV per atom and 147 volumes by 2.2% on average."}, "notes": ["A learned potential took the relaxation's first steps, and DFT finished it. No distortion of lower symmetry was looked for, except any that an order of spins or orbitals brings, so the crystal may be unstable against one.", "The values with spin–orbit coupling rest on a further run, with no atom moved and the spins started along c. All the others leave it out. With Pa to Cm we haven't tested the coupling's effect on the formation energy against measurement, and it can differ much between functionals and between programs.", "The hull is built from a list of measured and predicted phases of these elements, in the same method. Most of those were relaxed by a learned potential and then loosely by DFT, which in a few left the potential's cell as it was.", "In our tests the cohesive energies of 22 transition metals missed by 0.4 eV per atom on average, and a compound carries its elements' errors in proportion.", "In our tests the cohesive energies of Th to Cm missed by up to 1 eV per atom.", "The density takes Pu's mass number as 244.", "The states at the Fermi level are averaged over about 0.1 eV.", "A label such as Rb1 counts that element's sites, in the structure's order.", "Our list of phases has no other structure of this formula, so none was compared.", "A partly filled 5f shell has several states in r²SCAN, and a calculation can end in one that is up to 0.1 eV per atom above the lowest, with another gap and another ranking of the magnetic orders. In our tests, r²SCAN's volumes for metals with moments on plutonium ran from 6% too small to 10% too large.", "The moments on plutonium are the spins alone, without the orbital moment, which opposes the spin and is usually as large or larger. The real moments on plutonium, and their order, may be quite different, and in many such metals they vanish. With five 5f electrons plutonium's real moment is about 1 μB at most, and with six it is zero, so a larger spin here doesn't mean a larger real moment.", "Plutonium has no stable isotope, so this crystal is radioactive.", "r²SCAN+rVV10 can give a metal moments that are too large, or that the real one lacks, and can choose the wrong order."], "caution": "Some of these results are doubtful; see the notes after them.", "structure": {"cell": {"a": 8.476, "c": 23.579}, "sites": [["Rb", "3a", 0, 0, 0], ["Rb", "9e", 0.5, 0, 0], ["Pu", "9d", 0.5, 0, 0.5], ["Hf", "3b", 0, 0, 0.5], ["Se", "6c", 0, 0, 0.235], ["Se", "18h", 0.1543, 0.8457, 0.5646]], "relaxed_in": "r²SCAN+rVV10", "before_relaxation": {"source": "a calculated one from the Alexandria database", "space_group": "R-3m", "cell": {"a": 8.478, "c": 23.912}, "sites": [["Rb", "3a", 0, 0, 0], ["Rb", "9e", 0.5, 0, 0], ["Pu", "9d", 0.5, 0, 0.5], ["Hf", "3b", 0, 0, 0.5], ["Se", "6c", 0, 0, 0.2326], ["Se", "18h", 0.1558, 0.8442, 0.5639]]}}, "values": {"formation_energy_eV_per_atom": -1.736, "energy_above_hull_meV_per_atom": 10, "cohesive_energy_eV_per_atom": 4.41, "band_gap_eV": 0.0, "states_at_fermi_level_per_eV_per_atom": 0.52, "unenhanced_sommerfeld_coefficient_mJ_per_K2_per_mol_of_atoms": 1.23, "density_g_per_cm3": 6.4, "volume_Å3_per_atom": 30.56, "magnetic_order": "ferromagnetic", "kind_of_order_is_decided_in_this_method": false, "net_moment_μB_per_formula_unit": 16.0, "formation_energy_with_spin_orbit_eV_per_atom": -1.711, "band_gap_with_spin_orbit_eV": 0.0, "states_at_fermi_level_with_spin_orbit_per_eV_per_atom": 0.85, "dimensions_of_bonding": 3, "is_polar": false, "nearest_neighbours_Å": {"Hf–Se": 2.73, "Pu–Se": 2.93, "Rb–Se": 3.37}, "neighbours": {"Rb1": "6 Se at 3.56 Å [RbSe₆ octahedron, angles 79 to 101°]", "Rb2": "6 Se at 3.37 Å [RbSe₆ octahedron, angles 71 to 109°]", "Pu": "6 Se (2 at 2.93 and 4 at 2.96 Å) [PuSe₆ octahedron, angles 80 to 100°]", "Hf": "6 Se at 2.73 Å [HfSe₆ octahedron]", "Se1": "3 Pu at 2.93 Å and 3 Rb at 3.37 Å", "Se2": "1 Hf at 2.73 Å, 2 Pu at 2.96 Å and 3 Rb (2 at 3.37 and 1 at 3.56 Å)"}, "lowest_mixture_of_other_formulas": [{"formula": "RbPuSe2", "space_group": "R-3m", "share_of_atoms": 0.75, "formation_energy_eV_per_atom": -1.82, "structure_is_by_analogy": true}, {"formula": "Rb2HfSe3", "space_group": "Pnma", "share_of_atoms": 0.188, "formation_energy_eV_per_atom": -1.569, "structure_is_from": "Alexandria"}, {"formula": "HfSe", "space_group": "P-6m2", "share_of_atoms": 0.062, "formation_energy_eV_per_atom": -1.375, "structure_is_by_analogy": true}], "energy_above_that_mixture_meV_per_atom": 10}, "notes_on_the_results": {"notes": ["Through its 6 Se, Pu shares edges with 4 Pu and 2 Hf. Through its 6 Se, Hf shares edges with 6 Pu. That count leaves out Rb.", "The formation energy is relative to bcc Rb, distorted δ-Pu (not its usual form, antiferromagnetic in r²SCAN+rVV10, unlike the real metal), hcp Hf and trigonal Se.", "The magnetic order is undecided, since the lowest states are too close to rank with confidence.", "Any gap is under 0.05 eV. Its Fermi level lies about 0.2 eV above a gap of about 0.3 eV, with 1 electron between them for every 16 atoms. DFT can miss strong correlation in the 5f bands of plutonium, so the real states at the Fermi level may be quite different.", "Spin–orbit coupling's change in the states at the Fermi level is so large that it may come from a sharp peak in the density of states, and is then unreliable."]}, "run_times": {"relaxation_and_ground_state": ["The learned potential PET-OMat, first guess at the structure, which DFT may not use (16 atoms): 9 s on 4 vCPUs (Intel Xeon).", "r²SCAN+rVV10 single point (16 atoms, 25 k-points, spin-polarised): 3.0 min on 4 vCPUs (Intel Xeon).", "r²SCAN+rVV10 single point, 11 runs (spin-polarised): from 38 s (16 atoms, 108 k-points, light settings) to 11 min (32 atoms, 54 k-points, light settings) on 16 vCPUs, summing to 41 min.", "r²SCAN+rVV10 single point (64 atoms, 64 k-points, spin-polarised, light settings): 13 min on 32 vCPUs (Intel Xeon).", "r²SCAN+rVV10 relaxation (16 atoms, 108 k-points, spin-polarised, 6 steps): 5.1 min on 16 vCPUs (Intel Xeon).", "r²SCAN+rVV10 single point with band energies, 2 runs (16 atoms, 8×8×8 k-mesh, spin-polarised): 96 s (bands at 3 k-points) and 5.6 min (bands at 65 k-points) on 16 vCPUs.", "r²SCAN+rVV10 single point with density of states (16 atoms, 50 k-points, 400-point k-mesh for the density of states, spin-polarised): 2.1 min on 16 vCPUs (Intel Xeon).", "r²SCAN+rVV10+SOC single point with density of states (16 atoms, 50 k-points, 400-point k-mesh for the density of states): 9.4 min on 16 vCPUs (Intel Xeon).", "Together these used 25 vCPU-hours."]}}